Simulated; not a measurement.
{"formula": "C14H14Cl2CuN2", "space_group": "P-1", "property": "relaxed structure and formation energy", "method": {"name": "r²SCAN+rVV10", "program": "dft", "known_error": "On molecular and organic crystals with hydrogen in our tests, none with a Hubbard U, it put 14 formation energies 0.1 eV per atom below their measured enthalpies, and made volumes 5% too small, on average. Its competing phases and elements may have used any of our builds. Put on one zero, their energies agreed within 0.13 meV per atom in nine of ten, but about one magnetic run in fifty ended in another state."}, "notes": ["The hull is built from a list of measured and predicted phases of these elements, in the same method. Most of those were relaxed by a learned potential and then loosely by DFT, which in a few left the potential's cell as it was.", "In our tests the cohesive energies of 22 transition metals missed by 0.4 eV per atom on average, and a compound carries its elements' errors in proportion.", "The formation energy leaves out zero-point energy, which matters with so much hydrogen.", "The cohesive energy is relative to free atoms, and not to free molecules.", "An organic compound can lie far above the hull and still keep, since its bonds change only over high barriers.", "The groups are judged by their atoms' distances, and leave out bonds to metals.", "A label such as N1 counts that element's sites, in the structure's order.", "The formation energy is relative to N₂ molecules, H₂ molecules, fcc Cu, graphite and Cl₂ molecules.", "Our list of phases has no other structure of this formula, so none was compared.", "r²SCAN binds monovalent Cu in halides too weakly against divalent Cu and the metal, by 0.3 to 0.5 eV for each Cu atom in our tests against measurement. So it makes the real CuCl, CuBr and CuI unstable, and halides with less Cu too stable.", "Its gap is called direct or indirect in the zone of the magnetic cell, which is twice as large as the crystal's primitive cell and folds its bands.", "Without a U, the gap in r²SCAN+rVV10 of a compound with moments on an open d shell can be several times too narrow.", "r²SCAN+rVV10 can choose the wrong magnetic order, or give one to a crystal that really has none."], "structure": {"cell": {"a": 8.077, "b": 9.547, "c": 9.757, "alpha": 66.47, "beta": 88.61, "gamma": 81.31}, "sites": [["N", "2i", 0.0369, 0.2935, 0.2651], ["N", "2i", 0.201, 0.0125, 0.3553], ["H", "2i", -0.0068, 0.6603, 0.3988], ["H", "2i", 0.0747, 0.8021, 0.0179], ["H", "2i", 0.1791, 0.0773, 0.6791], ["H", "2i", 0.159, -0.0016, 0.0538], ["H", "2i", 0.1829, 0.7875, 0.7577], ["H", "2i", 0.1996, 0.5264, 0.134], ["H", "2i", 0.2887, 0.59, 0.7268], ["H", "2i", 0.3023, 0.6326, 0.4469], ["H", "2i", 0.307, 0.0279, 0.9115], ["H", "2i", 0.3543, 0.0529, 0.0736], ["H", "2i", 0.4256, 0.8654, 0.4203], ["H", "2i", 0.4849, 0.2178, 0.7892], ["H", "2i", 0.4751, 0.7499, 0.05], ["H", "2i", 0.4778, 0.5973, 0.2304], ["Cu", "2i", 0.2769, 0.2065, 0.3334], ["C", "2i", 0.0052, 0.2844, 0.9268], ["C", "2i", 0.0362, 0.5503, 0.7913], ["C", "2i", 0.0344, 0.0299, 0.3263], ["C", "2i", 0.0447, 0.0948, 0.6585], ["C", "2i", 0.0504, 0.8127, 0.7249], ["C", "2i", 0.0519, 0.7595, 0.3854], ["C", "2i", 0.0663, 0.5613, 0.1386], ["C", "2i", 0.1768, 0.2373, 0.9228], ["C", "2i", 0.2082, 0.5046, 0.784], ["C", "2i", 0.2227, 0.7436, 0.4136], ["C", "2i", 0.2521, 0.0703, 0.9942], ["C", "2i", 0.2795, 0.3499, 0.8486], ["C", "2i", 0.293, 0.8733, 0.3984], ["C", "2i", 0.4633, 0.3034, 0.8384], ["Cl", "2i", 0.3249, 0.3563, 0.4467], ["Cl", "2i", 0.4652, 0.8547, 0.7311]], "relaxed_in": "r²SCAN+rVV10", "before_relaxation": {"source": "a measured one from the Crystallography Open Database", "space_group": "P-1", "cell": {"a": 8.117, "b": 9.578, "c": 10.061, "alpha": 67.24, "beta": 88.51, "gamma": 81.34}, "sites": [["N", "2i", 0.0411, 0.2901, 0.2659], ["N", "2i", 0.2024, 0.0099, 0.3557], ["H", "2i", 0.0013, 0.6718, 0.3973], ["H", "2i", 0.0672, 0.783, 0.0249], ["H", "2i", 0.1584, 0.0824, 0.6758], ["H", "2i", 0.1594, 0.0166, 0.0456], ["H", "2i", 0.1621, 0.7901, 0.75], ["H", "2i", 0.1856, 0.5271, 0.1362], ["H", "2i", 0.2729, 0.5809, 0.7366], ["H", "2i", 0.2879, 0.6443, 0.444], ["H", "2i", 0.2897, 0.038, 0.9197], ["H", "2i", 0.3355, 0.0663, 0.0601], ["H", "2i", 0.4088, 0.8586, 0.42], ["H", "2i", 0.4755, 0.2313, 0.7932], ["H", "2i", 0.4898, 0.7396, 0.0644], ["H", "2i", 0.4918, 0.6034, 0.2197], ["Cu", "2i", 0.2816, 0.2042, 0.333], ["C", "2i", 0.0023, 0.291, 0.9253], ["C", "2i", 0.0337, 0.5521, 0.7919], ["C", "2i", 0.0375, 0.0264, 0.328], ["C", "2i", 0.0417, 0.0967, 0.6568], ["C", "2i", 0.0465, 0.815, 0.7242], ["C", "2i", 0.0523, 0.7583, 0.3868], ["C", "2i", 0.0689, 0.5567, 0.1391], ["C", "2i", 0.1697, 0.2428, 0.92], ["C", "2i", 0.2037, 0.5061, 0.7851], ["C", "2i", 0.2211, 0.7423, 0.4146], ["C", "2i", 0.2452, 0.0763, 0.9927], ["C", "2i", 0.274, 0.3527, 0.848], ["C", "2i", 0.2928, 0.8705, 0.3991], ["C", "2i", 0.458, 0.3062, 0.8384], ["Cl", "2i", 0.3261, 0.356, 0.4419], ["Cl", "2i", 0.4628, 0.858, 0.7312]]}}, "values": {"formation_energy_eV_per_atom": -0.109, "energy_above_hull_meV_per_atom": 206, "cohesive_energy_eV_per_atom": 4.87, "band_gap_eV": 1.24, "gap_is_direct": false, "least_direct_gap_eV": 1.26, "density_g_per_cm3": 1.68, "volume_Å3_per_atom": 10.32, "magnetic_order": "antiferromagnetic", "kind_of_order_is_decided_in_this_method": true, "net_moment_μB_per_formula_unit": 0.0, "covalent_groups_of_non_metals_per_formula_unit": {"C14H14N2": 1}, "dimensions_of_bonding": 0, "is_polar": false, "nearest_neighbours_Å": {"H–C": 1.08, "N–C": 1.29, "C–C": 1.39, "N–Cu": 1.97, "Cu–Cl": 2.21}, "neighbours": {"N1 and N2": "2 C at 1.29 to 1.40 Å (120 to 121° apart) and 1 Cu at 1.97 to 2.01 Å", "H1, H2, H3, H4, H5, H6, H7, H8, H9, H10, H11, H12, H13 and H14": "1 C at 1.08 to 1.10 Å", "Cu": "2 N at 1.97 and 2.01 Å and 2 Cl at 2.21 and 2.22 Å [CuN₂Cl₂, with angles of 82 to 147°]", "C1, C4, C6, C7, C9 and C10": "1 H at 1.08 to 1.09 Å and 2 C at 1.39 to 1.40 Å (C–C–C 119 to 122°)", "C2 and C3": "2 C at 1.39 to 1.44 Å and 1 N at 1.35 to 1.40 Å", "C5 and C13": "1 H at 1.08 to 1.09 Å, 1 N at 1.29 to 1.33 Å and 1 C at 1.39 to 1.44 Å (N–C–C 118 to 122°)", "C8 and C12": "3 C at 1.39 to 1.50 Å", "C11 and C14": "3 H at 1.09 to 1.10 Å and 1 C at 1.50 Å", "Cl1 and Cl2": "1 Cu at 2.21 to 2.22 Å"}, "lowest_mixture_of_other_formulas": [{"formula": "C", "share_of_atoms": 0.379}, {"formula": "NH4Cl", "space_group": "P-43m", "share_of_atoms": 0.364, "formation_energy_eV_per_atom": -0.706, "structure_is_from": "the Materials Project"}, {"formula": "CH4", "space_group": "I-43m", "share_of_atoms": 0.227, "formation_energy_eV_per_atom": -0.258, "structure_is_from": "the Materials Project"}, {"formula": "Cu", "share_of_atoms": 0.03}], "energy_above_that_mixture_meV_per_atom": 206}, "measured": ["Measured at 150 K: a = 8.117 Å, b = 9.578 Å, c = 10.061 Å, α = 67.24°, β = 88.51° and γ = 81.34° (Khalaj et al., Acta Crystallographica E, 2011; COD 2232544). The relaxed volume is 4.4% smaller. In the measured cell, the relaxed fractional coordinates put every atom but H within 0.08 Å of its measured place, and every H within 0.20 Å. A measured place of H is often rough, above all where it was found with X-rays, which hardly see H and put it too near the atom that it is bonded to."], "notes_on_the_results": {"notes": ["DFT reaches this structure both by itself and after a learned potential has taken the relaxation's first steps. No distortion of lower symmetry was looked for, except any that an order of spins or orbitals brings, so the crystal may be unstable against one.", "The strongest bonds, judged by their lengths, form separate CuC₁₄N₂H₁₄Cl₂ groups, and the shortest contact between those is H–H at 2.24 Å. Between atoms other than H it is C–C at 3.19 Å."]}, "run_times": {"relaxation_and_ground_state": ["The learned potential PET-MAD, first guess at the structure, which DFT may not use (66 atoms): 39 s on 4 vCPUs (AMD EPYC).", "r²SCAN+rVV10 single point, 25 runs: from 7 s (66 atoms, 12 k-points, light settings) to 23 s (66 atoms, 18 k-points, spin-polarised) on 16 vCPUs, summing to 6.4 min.", "r²SCAN+rVV10 relaxation, 7 runs (spin-polarised): from 24 s (66 atoms, 18 k-points, 2 steps) to 88 s (132 atoms, 32 k-points, 2 steps) on 16 vCPUs (AMD EPYC), summing to 7.0 min.", "r²SCAN+rVV10 single point with band energies, 3 runs (132 atoms, 32 k-points, spin-polarised): from 1.7 min (bands at 15 k-points) to 2.7 min (bands at 49 k-points) on 16 vCPUs (AMD EPYC), summing to 6.5 min.", "Together these used 5.3 vCPU-hours."]}}